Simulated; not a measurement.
{"series": "HBr splitting across Si–N in amorphous films", "what_changes": "the film", "about": "These values are gathered from the members' own records, and the series may have further members that aren't given here. A pair of members is compared in the methods that have both. The methods disagree on it if two put it in opposite orders, each by more than any stated margin, and it's otherwise too close to tell if one is within that margin. Signs are counted likewise. A percentage is null where the mean size is within the margin. Agreement between methods doesn't show that they're right.", "quantities": [{"quantity": "the lowest top over the free gas, in eV", "methods_and_checks": ["Plane-wave PAW DFT in VASP 6.6.1, at Γ, in periodic amorphous cells with no surface, which a learned potential quenched or annealed and DFT relaxed. The learned potential PET-MAD searched the bonds, and r²SCAN+rVV10 repeated a few. The other methods are single points at its structures. A molecule H–Y splits across a bond M–X, to give M–Y and X–H. It reacts, with no second one to help it, and energies have no zero-point term. A top is a path's highest saddle, and its barrier counts from the lowest minimum found before it, inside the film. A lowest value is among the few bonds that DFT repeated, and a typical one is a mean over about three near the potential's median. Energies over the free gas include the strain of making room in a cell of fixed volume, which a surface would spare, and which can outweigh the bonds' own energies in a dense film or for a large molecule. At a metal, Y usually ends among several cations, of which M is only one and needn't be the nearest, so a film's different bonds can give much the same products. In a silicate X may have no second Si, so that the reaction there cuts no bridge between two Si. These reactions missed our thin check against measurements: the lowest energies of reaction were about 1.1 eV (530%) too low, the measured ones lay between our lowest and typical ones, and one of three orders was wrong. In small molecules all four functionals put such tops about 0.2 eV (15%) under CCSD(T)'s, so their agreement doesn't bound the error. A typical value is also unsure by about 0.2 eV (11 to 27%), from the choice of bonds. In films with a metal, a harder search moved values by up to 0.4 eV (about half their size), and a large molecule's typical ones by far more."], "members": [{"member": "amorphous Hf₂Si₂O₅N₂", "note": "Of the 5 bonds studied, the molecule splits at another bond first at 2 and falls apart with no barrier once it's put there at 1. The lowest start with no barrier lies about 2.5 eV over the free gas, in r²SCAN+rVV10. M and X stay bonded. The path's stretches weren't all joined by saddles' own descents, so it may have a further hump.", "r²SCAN+rVV10": 1.78, "r²SCAN": 2.22, "rev-vdW-DF2": 1.89, "PBE0-D3(BJ)": 1.69}, {"member": "amorphous SiBCN with 8% H", "note": "None is given, as at a bond that DFT didn't try or didn't finish the potential puts the path 6.5 eV or more under DFT's lowest. Of the 6 bonds studied, the molecule splits at another bond first at 5."}, {"member": "amorphous SiOCN with 11% H", "note": "M and X stay bonded.", "r²SCAN+rVV10": 0.05, "r²SCAN": 0.38, "rev-vdW-DF2": 0.11, "PBE0-D3(BJ)": -0.02}, {"member": "amorphous Si₂N₂O", "note": "Of the 6 bonds studied, the molecule splits at another bond first at 2. M and X stay bonded.", "r²SCAN+rVV10": 0.63, "r²SCAN": 1.07, "rev-vdW-DF2": 0.68, "PBE0-D3(BJ)": 0.48}, {"member": "amorphous Si₄O₅N₂", "note": "M and X stay bonded.", "r²SCAN+rVV10": -0.22, "r²SCAN": 0.14, "rev-vdW-DF2": -0.17, "PBE0-D3(BJ)": -0.27}, {"member": "hydrogenated amorphous silicon carbonitride (SiCN:H) with 39% H", "r²SCAN+rVV10": -0.12, "r²SCAN": 0.16, "rev-vdW-DF2": -0.13, "PBE0-D3(BJ)": -0.15}, {"member": "hydrogenated amorphous silicon nitride (SiN:H) with 20% H", "note": "Of the 4 bonds studied, the molecule splits at another bond first at 1 and falls apart with no barrier once it's put there at 3. The lowest start with no barrier lies about 0.0 eV over the free gas, in r²SCAN+rVV10."}, {"member": "silicon-rich hydrogenated amorphous silicon nitride (SiN:H) with 13% H", "note": "Of the 5 bonds studied, the molecule falls apart with no barrier once it's put there at 2. The lowest start with no barrier lies about 0.5 eV over the free gas, in r²SCAN+rVV10. M and X stay bonded.", "r²SCAN+rVV10": -0.3, "r²SCAN": 0.1, "rev-vdW-DF2": -0.28, "PBE0-D3(BJ)": -0.41}], "agreement": {"margin": 0.1, "all methods": {"on_each_member's_sign": {"agree": 2, "disagree": 2, "too_close_to_tell": 2}, "on_each_pair's_order": {"agree": 12, "disagree": 0, "too_close_to_tell": 3}}, "r²SCAN against r²SCAN+rVV10": {"on_each_member's_sign": {"agree": 2, "disagree": 2, "too_close_to_tell": 2}, "on_each_pair's_order": {"agree": 12, "disagree": 0, "too_close_to_tell": 3}, "mean_difference": 0.375, "mean_absolute_difference_as_percent_of_the_mean_size": 72.6, "mean_absolute_difference_in_changes_between_members_as_percent_of_their_mean_size": 8.9}, "rev-vdW-DF2 against r²SCAN+rVV10": {"on_each_member's_sign": {"agree": 5, "disagree": 0, "too_close_to_tell": 1}, "on_each_pair's_order": {"agree": 13, "disagree": 0, "too_close_to_tell": 2}, "mean_difference": 0.0467, "mean_absolute_difference_as_percent_of_the_mean_size": 9.7, "mean_absolute_difference_in_changes_between_members_as_percent_of_their_mean_size": 5.5}, "PBE0-D3(BJ) against r²SCAN+rVV10": {"on_each_member's_sign": {"agree": 5, "disagree": 0, "too_close_to_tell": 1}, "on_each_pair's_order": {"agree": 13, "disagree": 0, "too_close_to_tell": 2}, "mean_difference": -0.0833, "mean_absolute_difference_as_percent_of_the_mean_size": 16.1, "mean_absolute_difference_in_changes_between_members_as_percent_of_their_mean_size": 6.1}}}, {"quantity": "the barrier at the bond with the lowest top, in eV", "methods_and_checks": ["Plane-wave PAW DFT in VASP 6.6.1, at Γ, in periodic amorphous cells with no surface, which a learned potential quenched or annealed and DFT relaxed. The learned potential PET-MAD searched the bonds, and r²SCAN+rVV10 repeated a few. The other methods are single points at its structures. A molecule H–Y splits across a bond M–X, to give M–Y and X–H. It reacts, with no second one to help it, and energies have no zero-point term. A top is a path's highest saddle, and its barrier counts from the lowest minimum found before it, inside the film. A lowest value is among the few bonds that DFT repeated, and a typical one is a mean over about three near the potential's median. Energies over the free gas include the strain of making room in a cell of fixed volume, which a surface would spare, and which can outweigh the bonds' own energies in a dense film or for a large molecule. At a metal, Y usually ends among several cations, of which M is only one and needn't be the nearest, so a film's different bonds can give much the same products. In a silicate X may have no second Si, so that the reaction there cuts no bridge between two Si. These reactions missed our thin check against measurements: the lowest energies of reaction were about 1.1 eV (530%) too low, the measured ones lay between our lowest and typical ones, and one of three orders was wrong. In small molecules all four functionals put such tops about 0.2 eV (15%) under CCSD(T)'s, so their agreement doesn't bound the error. A typical value is also unsure by about 0.2 eV (11 to 27%), from the choice of bonds. In films with a metal, a harder search moved values by up to 0.4 eV (about half their size), and a large molecule's typical ones by far more."], "members": [{"member": "amorphous Hf₂Si₂O₅N₂", "note": "Of the 5 bonds studied, the molecule splits at another bond first at 2 and falls apart with no barrier once it's put there at 1. M and X stay bonded. The path's stretches weren't all joined by saddles' own descents, so it may have a further hump.", "r²SCAN+rVV10": 1.37, "r²SCAN": 1.38, "rev-vdW-DF2": 1.35, "PBE0-D3(BJ)": 1.35}, {"member": "amorphous SiBCN with 8% H", "note": "None is given, as at a bond that DFT didn't try or didn't finish the potential puts the path 6.5 eV or more under DFT's lowest. Of the 6 bonds studied, the molecule splits at another bond first at 5."}, {"member": "amorphous SiOCN with 11% H", "note": "M and X stay bonded.", "r²SCAN+rVV10": 0.6, "r²SCAN": 0.61, "rev-vdW-DF2": 0.65, "PBE0-D3(BJ)": 0.59}, {"member": "amorphous Si₂N₂O", "note": "Of the 6 bonds studied, the molecule splits at another bond first at 2. M and X stay bonded.", "r²SCAN+rVV10": 0.21, "r²SCAN": 0.21, "rev-vdW-DF2": 0.2, "PBE0-D3(BJ)": 0.25}, {"member": "amorphous Si₄O₅N₂", "note": "M and X stay bonded.", "r²SCAN+rVV10": 0.22, "r²SCAN": 0.22, "rev-vdW-DF2": 0.22, "PBE0-D3(BJ)": 0.19}, {"member": "hydrogenated amorphous silicon carbonitride (SiCN:H) with 39% H", "r²SCAN+rVV10": 0.31, "r²SCAN": 0.33, "rev-vdW-DF2": 0.3, "PBE0-D3(BJ)": 0.32}, {"member": "hydrogenated amorphous silicon nitride (SiN:H) with 20% H", "note": "Of the 4 bonds studied, the molecule splits at another bond first at 1 and falls apart with no barrier once it's put there at 3."}, {"member": "silicon-rich hydrogenated amorphous silicon nitride (SiN:H) with 13% H", "note": "Of the 5 bonds studied, the molecule falls apart with no barrier once it's put there at 2. M and X stay bonded.", "r²SCAN+rVV10": 0.06, "r²SCAN": 0.06, "rev-vdW-DF2": 0.05, "PBE0-D3(BJ)": 0.09}], "agreement": {"margin": 0.1, "all methods": {"on_each_member's_sign": {"agree": 5, "disagree": 0, "too_close_to_tell": 1}, "on_each_pair's_order": {"agree": 11, "disagree": 0, "too_close_to_tell": 4}}, "r²SCAN against r²SCAN+rVV10": {"on_each_member's_sign": {"agree": 5, "disagree": 0, "too_close_to_tell": 1}, "on_each_pair's_order": {"agree": 12, "disagree": 0, "too_close_to_tell": 3}, "mean_difference": 0.00667, "mean_absolute_difference_as_percent_of_the_mean_size": 1.4, "mean_absolute_difference_in_changes_between_members_as_percent_of_their_mean_size": 1.8}, "rev-vdW-DF2 against r²SCAN+rVV10": {"on_each_member's_sign": {"agree": 5, "disagree": 0, "too_close_to_tell": 1}, "on_each_pair's_order": {"agree": 12, "disagree": 0, "too_close_to_tell": 3}, "mean_difference": 0.0, "mean_absolute_difference_as_percent_of_the_mean_size": 3.6, "mean_absolute_difference_in_changes_between_members_as_percent_of_their_mean_size": 4.9}, "PBE0-D3(BJ) against r²SCAN+rVV10": {"on_each_member's_sign": {"agree": 5, "disagree": 0, "too_close_to_tell": 1}, "on_each_pair's_order": {"agree": 11, "disagree": 0, "too_close_to_tell": 4}, "mean_difference": 0.00333, "mean_absolute_difference_as_percent_of_the_mean_size": 5.1, "mean_absolute_difference_in_changes_between_members_as_percent_of_their_mean_size": 6.7}}}, {"quantity": "the lowest energy of reaction, in eV", "methods_and_checks": ["Plane-wave PAW DFT in VASP 6.6.1, at Γ, in periodic amorphous cells with no surface, which a learned potential quenched or annealed and DFT relaxed. The learned potential PET-MAD searched the bonds, and r²SCAN+rVV10 repeated a few. The other methods are single points at its structures. A molecule H–Y splits across a bond M–X, to give M–Y and X–H. It reacts, with no second one to help it, and energies have no zero-point term. A top is a path's highest saddle, and its barrier counts from the lowest minimum found before it, inside the film. A lowest value is among the few bonds that DFT repeated, and a typical one is a mean over about three near the potential's median. Energies over the free gas include the strain of making room in a cell of fixed volume, which a surface would spare, and which can outweigh the bonds' own energies in a dense film or for a large molecule. At a metal, Y usually ends among several cations, of which M is only one and needn't be the nearest, so a film's different bonds can give much the same products. In a silicate X may have no second Si, so that the reaction there cuts no bridge between two Si. These reactions missed our thin check against measurements: the lowest energies of reaction were about 1.1 eV (530%) too low, the measured ones lay between our lowest and typical ones, and one of three orders was wrong. In small molecules all four functionals put such tops about 0.2 eV (15%) under CCSD(T)'s, so their agreement doesn't bound the error. A typical value is also unsure by about 0.2 eV (11 to 27%), from the choice of bonds. In films with a metal, a harder search moved values by up to 0.4 eV (about half their size), and a large molecule's typical ones by far more."], "members": [{"member": "amorphous Hf₂Si₂O₅N₂", "r²SCAN+rVV10": -0.54, "r²SCAN": -0.13, "rev-vdW-DF2": -0.31, "PBE0-D3(BJ)": -0.77}, {"member": "amorphous SiBCN with 8% H", "r²SCAN+rVV10": -1.32, "r²SCAN": -0.93, "rev-vdW-DF2": -1.19, "PBE0-D3(BJ)": -1.54}, {"member": "amorphous SiOCN with 11% H", "r²SCAN+rVV10": -1.01, "r²SCAN": -0.7, "rev-vdW-DF2": -0.99, "PBE0-D3(BJ)": -1.05}, {"member": "amorphous Si₂N₂O", "r²SCAN+rVV10": -0.94, "r²SCAN": -0.53, "rev-vdW-DF2": -0.69, "PBE0-D3(BJ)": -1.22}, {"member": "amorphous Si₄O₅N₂", "r²SCAN+rVV10": -1.57, "r²SCAN": -1.24, "rev-vdW-DF2": -1.46, "PBE0-D3(BJ)": -1.6}, {"member": "hydrogenated amorphous silicon carbonitride (SiCN:H) with 39% H", "r²SCAN+rVV10": -1.67, "r²SCAN": -1.38, "rev-vdW-DF2": -1.45, "PBE0-D3(BJ)": -1.72}, {"member": "hydrogenated amorphous silicon nitride (SiN:H) with 20% H", "note": "With the gas taken from the path's start, the film relaxes to a form 0.13 eV over its first, so energies over the bare film may be too high by as much.", "r²SCAN+rVV10": -1.27, "r²SCAN": -0.9, "rev-vdW-DF2": -1.03, "PBE0-D3(BJ)": -1.52}, {"member": "silicon-rich hydrogenated amorphous silicon nitride (SiN:H) with 13% H", "note": "M and X stay bonded.", "r²SCAN+rVV10": -0.71, "r²SCAN": -0.32, "rev-vdW-DF2": -0.68, "PBE0-D3(BJ)": -0.89}], "agreement": {"margin": 0.1, "all methods": {"on_each_member's_sign": {"agree": 8, "disagree": 0}, "on_each_pair's_order": {"agree": 21, "disagree": 1, "too_close_to_tell": 6}}, "r²SCAN against r²SCAN+rVV10": {"on_each_member's_sign": {"agree": 8, "disagree": 0}, "on_each_pair's_order": {"agree": 25, "disagree": 0, "too_close_to_tell": 3}, "mean_difference": 0.362, "mean_absolute_difference_as_percent_of_the_mean_size": 32.1, "mean_absolute_difference_in_changes_between_members_as_percent_of_their_mean_size": 11.3}, "rev-vdW-DF2 against r²SCAN+rVV10": {"on_each_member's_sign": {"agree": 8, "disagree": 0}, "on_each_pair's_order": {"agree": 23, "disagree": 0, "too_close_to_tell": 5}, "mean_difference": 0.154, "mean_absolute_difference_as_percent_of_the_mean_size": 13.6, "mean_absolute_difference_in_changes_between_members_as_percent_of_their_mean_size": 22.9}, "PBE0-D3(BJ) against r²SCAN+rVV10": {"on_each_member's_sign": {"agree": 8, "disagree": 0}, "on_each_pair's_order": {"agree": 23, "disagree": 0, "too_close_to_tell": 5}, "mean_difference": -0.16, "mean_absolute_difference_as_percent_of_the_mean_size": 14.2, "mean_absolute_difference_in_changes_between_members_as_percent_of_their_mean_size": 24.8}}}, {"quantity": "a typical top over the free gas, in eV", "methods_and_checks": ["Plane-wave PAW DFT in VASP 6.6.1, at Γ, in periodic amorphous cells with no surface, which a learned potential quenched or annealed and DFT relaxed. The learned potential PET-MAD searched the bonds, and r²SCAN+rVV10 repeated a few. The other methods are single points at its structures. A molecule H–Y splits across a bond M–X, to give M–Y and X–H. It reacts, with no second one to help it, and energies have no zero-point term. A top is a path's highest saddle, and its barrier counts from the lowest minimum found before it, inside the film. A lowest value is among the few bonds that DFT repeated, and a typical one is a mean over about three near the potential's median. Energies over the free gas include the strain of making room in a cell of fixed volume, which a surface would spare, and which can outweigh the bonds' own energies in a dense film or for a large molecule. At a metal, Y usually ends among several cations, of which M is only one and needn't be the nearest, so a film's different bonds can give much the same products. In a silicate X may have no second Si, so that the reaction there cuts no bridge between two Si. These reactions missed our thin check against measurements: the lowest energies of reaction were about 1.1 eV (530%) too low, the measured ones lay between our lowest and typical ones, and one of three orders was wrong. In small molecules all four functionals put such tops about 0.2 eV (15%) under CCSD(T)'s, so their agreement doesn't bound the error. A typical value is also unsure by about 0.2 eV (11 to 27%), from the choice of bonds. In films with a metal, a harder search moved values by up to 0.4 eV (about half their size), and a large molecule's typical ones by far more."], "members": [{"member": "amorphous Hf₂Si₂O₅N₂", "note": "Of the 3 typical bonds studied, the molecule splits at another bond first at 1 and falls apart with no barrier once it's put there at 1."}, {"member": "amorphous SiBCN with 8% H", "note": "Of the 3 typical bonds studied, the molecule splits at another bond first at 2."}, {"member": "amorphous SiOCN with 11% H", "note": "It's over 3 bonds. The potential found a path of this reaction's own at only 9 of 24 random bonds. M and X stay bonded at 2 of them.", "r²SCAN+rVV10": 1.67, "r²SCAN": 2.03, "rev-vdW-DF2": 1.66, "PBE0-D3(BJ)": 1.61}, {"member": "amorphous Si₂N₂O", "note": "Of the 3 typical bonds studied, the molecule splits at another bond first at 2."}, {"member": "amorphous Si₄O₅N₂", "note": "It's over 3 bonds. The potential found a path of this reaction's own at only 11 of 24 random bonds. M and X stay bonded at 3 of them.", "r²SCAN+rVV10": 1.66, "r²SCAN": 2.04, "rev-vdW-DF2": 1.71, "PBE0-D3(BJ)": 1.62}, {"member": "hydrogenated amorphous silicon carbonitride (SiCN:H) with 39% H", "note": "It's over 3 bonds. The potential found a path of this reaction's own at only 5 of 24 random bonds.", "r²SCAN+rVV10": 0.5, "r²SCAN": 0.82, "rev-vdW-DF2": 0.44, "PBE0-D3(BJ)": 0.43}, {"member": "hydrogenated amorphous silicon nitride (SiN:H) with 20% H", "note": "Of the 2 typical bonds studied, the molecule splits at another bond first at 1 and falls apart with no barrier once it's put there at 1."}, {"member": "silicon-rich hydrogenated amorphous silicon nitride (SiN:H) with 13% H", "note": "Of the 3 typical bonds studied, the molecule falls apart with no barrier once it's put there at 2."}], "agreement": {"margin": 0.1, "all methods": {"on_each_member's_sign": {"agree": 3, "disagree": 0}, "on_each_pair's_order": {"agree": 2, "disagree": 0, "too_close_to_tell": 1}}, "r²SCAN against r²SCAN+rVV10": {"on_each_member's_sign": {"agree": 3, "disagree": 0}, "on_each_pair's_order": {"agree": 2, "disagree": 0, "too_close_to_tell": 1}, "mean_difference": 0.353, "mean_absolute_difference_as_percent_of_the_mean_size": 27.7, "mean_absolute_difference_in_changes_between_members_as_percent_of_their_mean_size": 5.1}, "rev-vdW-DF2 against r²SCAN+rVV10": {"on_each_member's_sign": {"agree": 3, "disagree": 0}, "on_each_pair's_order": {"agree": 2, "disagree": 0, "too_close_to_tell": 1}, "mean_difference": -0.00667, "mean_absolute_difference_as_percent_of_the_mean_size": 3.1, "mean_absolute_difference_in_changes_between_members_as_percent_of_their_mean_size": 9.4}, "PBE0-D3(BJ) against r²SCAN+rVV10": {"on_each_member's_sign": {"agree": 3, "disagree": 0}, "on_each_pair's_order": {"agree": 2, "disagree": 0, "too_close_to_tell": 1}, "mean_difference": -0.0567, "mean_absolute_difference_as_percent_of_the_mean_size": 4.4, "mean_absolute_difference_in_changes_between_members_as_percent_of_their_mean_size": 2.6}}}, {"quantity": "a typical barrier, in eV", "methods_and_checks": ["Plane-wave PAW DFT in VASP 6.6.1, at Γ, in periodic amorphous cells with no surface, which a learned potential quenched or annealed and DFT relaxed. The learned potential PET-MAD searched the bonds, and r²SCAN+rVV10 repeated a few. The other methods are single points at its structures. A molecule H–Y splits across a bond M–X, to give M–Y and X–H. It reacts, with no second one to help it, and energies have no zero-point term. A top is a path's highest saddle, and its barrier counts from the lowest minimum found before it, inside the film. A lowest value is among the few bonds that DFT repeated, and a typical one is a mean over about three near the potential's median. Energies over the free gas include the strain of making room in a cell of fixed volume, which a surface would spare, and which can outweigh the bonds' own energies in a dense film or for a large molecule. At a metal, Y usually ends among several cations, of which M is only one and needn't be the nearest, so a film's different bonds can give much the same products. In a silicate X may have no second Si, so that the reaction there cuts no bridge between two Si. These reactions missed our thin check against measurements: the lowest energies of reaction were about 1.1 eV (530%) too low, the measured ones lay between our lowest and typical ones, and one of three orders was wrong. In small molecules all four functionals put such tops about 0.2 eV (15%) under CCSD(T)'s, so their agreement doesn't bound the error. A typical value is also unsure by about 0.2 eV (11 to 27%), from the choice of bonds. In films with a metal, a harder search moved values by up to 0.4 eV (about half their size), and a large molecule's typical ones by far more."], "members": [{"member": "amorphous Hf₂Si₂O₅N₂", "note": "Of the 3 typical bonds studied, the molecule splits at another bond first at 1 and falls apart with no barrier once it's put there at 1."}, {"member": "amorphous SiBCN with 8% H", "note": "Of the 3 typical bonds studied, the molecule splits at another bond first at 2."}, {"member": "amorphous SiOCN with 11% H", "note": "It's over 3 bonds. The potential found a path of this reaction's own at only 9 of 24 random bonds. M and X stay bonded at 2 of them.", "r²SCAN+rVV10": 2.18, "r²SCAN": 2.22, "rev-vdW-DF2": 2.14, "PBE0-D3(BJ)": 2.16}, {"member": "amorphous Si₂N₂O", "note": "Of the 3 typical bonds studied, the molecule splits at another bond first at 2."}, {"member": "amorphous Si₄O₅N₂", "note": "It's over 3 bonds. The potential found a path of this reaction's own at only 11 of 24 random bonds. M and X stay bonded at 3 of them.", "r²SCAN+rVV10": 1.66, "r²SCAN": 1.68, "rev-vdW-DF2": 1.66, "PBE0-D3(BJ)": 1.66}, {"member": "hydrogenated amorphous silicon carbonitride (SiCN:H) with 39% H", "note": "It's over 3 bonds. The potential found a path of this reaction's own at only 5 of 24 random bonds. At 2 of them it counts from a minimum at which the reaction has already begun.", "r²SCAN+rVV10": 0.93, "r²SCAN": 0.95, "rev-vdW-DF2": 0.86, "PBE0-D3(BJ)": 0.94}, {"member": "hydrogenated amorphous silicon nitride (SiN:H) with 20% H", "note": "Of the 2 typical bonds studied, the molecule splits at another bond first at 1 and falls apart with no barrier once it's put there at 1."}, {"member": "silicon-rich hydrogenated amorphous silicon nitride (SiN:H) with 13% H", "note": "Of the 3 typical bonds studied, the molecule falls apart with no barrier once it's put there at 2."}], "agreement": {"margin": 0.1, "all methods": {"on_each_member's_sign": {"agree": 3, "disagree": 0}, "on_each_pair's_order": {"agree": 3, "disagree": 0}}, "r²SCAN against r²SCAN+rVV10": {"on_each_member's_sign": {"agree": 3, "disagree": 0}, "on_each_pair's_order": {"agree": 3, "disagree": 0}, "mean_difference": 0.0267, "mean_absolute_difference_as_percent_of_the_mean_size": 1.7, "mean_absolute_difference_in_changes_between_members_as_percent_of_their_mean_size": 1.6}, "rev-vdW-DF2 against r²SCAN+rVV10": {"on_each_member's_sign": {"agree": 3, "disagree": 0}, "on_each_pair's_order": {"agree": 3, "disagree": 0}, "mean_difference": -0.0367, "mean_absolute_difference_as_percent_of_the_mean_size": 2.3, "mean_absolute_difference_in_changes_between_members_as_percent_of_their_mean_size": 5.6}, "PBE0-D3(BJ) against r²SCAN+rVV10": {"on_each_member's_sign": {"agree": 3, "disagree": 0}, "on_each_pair's_order": {"agree": 3, "disagree": 0}, "mean_difference": -0.00333, "mean_absolute_difference_as_percent_of_the_mean_size": 0.6, "mean_absolute_difference_in_changes_between_members_as_percent_of_their_mean_size": 2.4}}}, {"quantity": "a typical energy of reaction, in eV", "methods_and_checks": ["Plane-wave PAW DFT in VASP 6.6.1, at Γ, in periodic amorphous cells with no surface, which a learned potential quenched or annealed and DFT relaxed. The learned potential PET-MAD searched the bonds, and r²SCAN+rVV10 repeated a few. The other methods are single points at its structures. A molecule H–Y splits across a bond M–X, to give M–Y and X–H. It reacts, with no second one to help it, and energies have no zero-point term. A top is a path's highest saddle, and its barrier counts from the lowest minimum found before it, inside the film. A lowest value is among the few bonds that DFT repeated, and a typical one is a mean over about three near the potential's median. Energies over the free gas include the strain of making room in a cell of fixed volume, which a surface would spare, and which can outweigh the bonds' own energies in a dense film or for a large molecule. At a metal, Y usually ends among several cations, of which M is only one and needn't be the nearest, so a film's different bonds can give much the same products. In a silicate X may have no second Si, so that the reaction there cuts no bridge between two Si. These reactions missed our thin check against measurements: the lowest energies of reaction were about 1.1 eV (530%) too low, the measured ones lay between our lowest and typical ones, and one of three orders was wrong. In small molecules all four functionals put such tops about 0.2 eV (15%) under CCSD(T)'s, so their agreement doesn't bound the error. A typical value is also unsure by about 0.2 eV (11 to 27%), from the choice of bonds. In films with a metal, a harder search moved values by up to 0.4 eV (about half their size), and a large molecule's typical ones by far more."], "members": [{"member": "amorphous Hf₂Si₂O₅N₂", "note": "It's over 3 bonds. The potential found a path of this reaction's own at only 4 of 24 random bonds. M and X stay bonded at 2 of them.", "r²SCAN+rVV10": 0.51, "r²SCAN": 0.94, "rev-vdW-DF2": 0.65, "PBE0-D3(BJ)": 0.29}, {"member": "amorphous SiBCN with 8% H", "note": "It's over 3 bonds. The potential found a path of this reaction's own at only 4 of 24 random bonds. M and X stay bonded at 2 of them.", "r²SCAN+rVV10": 3.67, "r²SCAN": 4.07, "rev-vdW-DF2": 3.35, "PBE0-D3(BJ)": 3.25}, {"member": "amorphous SiOCN with 11% H", "note": "It's over 3 bonds. The potential found a path of this reaction's own at only 9 of 24 random bonds. M and X stay bonded at 2 of them.", "r²SCAN+rVV10": 0.77, "r²SCAN": 1.1, "rev-vdW-DF2": 0.78, "PBE0-D3(BJ)": 0.68}, {"member": "amorphous Si₂N₂O", "note": "It's over 3 bonds. The potential found a path of this reaction's own at only 5 of 24 random bonds. M and X stay bonded at 1 of them.", "r²SCAN+rVV10": 1.88, "r²SCAN": 2.31, "rev-vdW-DF2": 1.86, "PBE0-D3(BJ)": 1.63}, {"member": "amorphous Si₄O₅N₂", "note": "It's over 3 bonds. The potential found a path of this reaction's own at only 11 of 24 random bonds. M and X stay bonded at 3 of them.", "r²SCAN+rVV10": 1.26, "r²SCAN": 1.63, "rev-vdW-DF2": 1.31, "PBE0-D3(BJ)": 1.14}, {"member": "hydrogenated amorphous silicon carbonitride (SiCN:H) with 39% H", "note": "It's over 3 bonds. The potential found a path of this reaction's own at only 5 of 24 random bonds.", "r²SCAN+rVV10": -0.31, "r²SCAN": -0.01, "rev-vdW-DF2": -0.23, "PBE0-D3(BJ)": -0.4}, {"member": "hydrogenated amorphous silicon nitride (SiN:H) with 20% H", "note": "It's over 2 bonds. The potential found a path of this reaction's own at only 2 of 24 random bonds. A doubt at one of them: With the gas taken from the path's start, the film relaxes to a form 0.13 eV over its first, so energies over the bare film may be too high by as much.", "r²SCAN+rVV10": -0.05, "r²SCAN": 0.32, "rev-vdW-DF2": 0.13, "PBE0-D3(BJ)": -0.32}, {"member": "silicon-rich hydrogenated amorphous silicon nitride (SiN:H) with 13% H", "note": "It's over 3 bonds. The potential found a path of this reaction's own at only 5 of 24 random bonds. M and X stay bonded at 2 of them.", "r²SCAN+rVV10": 0.14, "r²SCAN": 0.55, "rev-vdW-DF2": 0.15, "PBE0-D3(BJ)": -0.18}], "agreement": {"margin": 0.1, "all methods": {"on_each_member's_sign": {"agree": 5, "disagree": 2, "too_close_to_tell": 1}, "on_each_pair's_order": {"agree": 26, "disagree": 0, "too_close_to_tell": 2}}, "r²SCAN against r²SCAN+rVV10": {"on_each_member's_sign": {"agree": 6, "disagree": 0, "too_close_to_tell": 2}, "on_each_pair's_order": {"agree": 28, "disagree": 0}, "mean_difference": 0.38, "mean_absolute_difference_as_percent_of_the_mean_size": 35.4, "mean_absolute_difference_in_changes_between_members_as_percent_of_their_mean_size": 3.8}, "rev-vdW-DF2 against r²SCAN+rVV10": {"on_each_member's_sign": {"agree": 7, "disagree": 0, "too_close_to_tell": 1}, "on_each_pair's_order": {"agree": 27, "disagree": 0, "too_close_to_tell": 1}, "mean_difference": 0.0163, "mean_absolute_difference_as_percent_of_the_mean_size": 9.4, "mean_absolute_difference_in_changes_between_members_as_percent_of_their_mean_size": 11.1}, "PBE0-D3(BJ) against r²SCAN+rVV10": {"on_each_member's_sign": {"agree": 6, "disagree": 1, "too_close_to_tell": 1}, "on_each_pair's_order": {"agree": 27, "disagree": 0, "too_close_to_tell": 1}, "mean_difference": -0.223, "mean_absolute_difference_as_percent_of_the_mean_size": 20.7, "mean_absolute_difference_in_changes_between_members_as_percent_of_their_mean_size": 9.6}}}]}